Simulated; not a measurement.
{"formula": "Sc2CuZn3", "space_group": "Pmm2", "property": "optical response and colour of a metal", "method": {"name": "r²SCAN", "program": "dft", "known_error": "In our tests on 21 metals, its reflectance near 633 nm missed the measured one by 4 percentage points in the median, but by 19 to 28 in copper, TiN and AuAl₂, and in an earlier test by 38 in VN."}, "notes": ["The spectrum is that of independent particles, without local fields or spin–orbit coupling. The free electrons' damping isn't calculated, but taken as 0.1 eV. The transitions between bands are smeared by 0.1 eV, and their lifetimes, which would smooth peaks and dips, are left out.", "A reflectance is a flat surface's at normal incidence, and the colour is that of its mirror reflection in daylight. They and ε are means over polarisations. The film is free-standing and has that mean ε, and the sunlight is AM1.5G. The sphere is far smaller than the wavelength, and a value for a range is a mean over photon energy.", "The lowest plasmon is taken as the first energy at which ε₁ rises through zero with an ε₂ under 2, or under 5 if that zero is sharp. The strongest peak of energy loss can lie far higher. Over 8 eV ε₁ often grazes zero, so the plasmon can be many eV wide, and another zero could have counted. Its energy hasn't been tested against measurement."], "structure": {"cell": {"a": 3.141, "b": 4.282, "c": 7.427}, "sites": [["Sc", "1a", 0, 0, 0], ["Sc", "1b", 0, 0.5, 0.4777], ["Cu", "1c", 0.5, 0, 0.3216], ["Zn", "1c", 0.5, 0, 0.653], ["Zn", "1d", 0.5, 0.5, 0.1557], ["Zn", "1d", 0.5, 0.5, 0.8205]], "relaxed_in": "r²SCAN", "starting_structure": "a calculated one from the Alexandria database"}, "values": {"unscreened_plasma_energy_of_free_electrons_eV": 4.65, "least_unscreened_plasma_energy_over_polarisations_eV": 3.6, "polarisation_of_plasmon_and_onset": "along a", "lowest_plasmon_eV": 13.62, "interband_onset_eV": null, "reflectance_percent": {"450 nm": 44, "550 nm": 50, "633 nm": 64, "650 nm": 65}, "permittivity_at_633_nm": {"ε1": -9.1, "ε2": 12}, "interband_ε2": {"0.5 eV": 72, "0.75 eV": 56, "1 eV": 27, "1.25 eV": 20, "1.5 eV": 17, "2 eV": 11, "3 eV": 7.5, "5 eV": 12}, "plasmonic_quality_−ε1/ε2_at_633_nm": 0.77, "colour_CIELAB": {"L*": 77, "a*": 8, "b*": 9, "C*": 12}, "sunlight_absorbed_by_an_opaque_piece_percent": 37, "daylight_through_a_10_nm_film_percent": 42, "width_of_hyperbolic_range_eV": 0.0, "absorption_of_a_small_sphere_in_water_um2_per_um3": {"400 to 700 nm": 26, "700 to 1350 nm": 5.7}, "mean_interband_ε2_from_800_to_2500_nm": 35}, "ground_state": {"method": "r²SCAN", "program": "dft", "energy_above_hull_meV_per_atom": 14, "magnetic_order": "none"}, "notes_on_the_results": {"notes": ["The free electrons' plasma energy is 4.65 eV (6.2 along a, 3.7 along b and 3.6 along c). The plasmon is given for light polarised along a, where the crystal conducts best. That polarisation's ε₁ first rises through zero at 3.46 eV, but with an ε₂ of 6.9 that is too damped to count as a plasmon. The lowest zero that is sharp, or has little loss, is the plasmon at 13.62 eV.", "Up to 8 eV, the mean ε₂ of the transitions between bands has a local peak of 12 at 5.0 eV. For light polarised along a, the ε₂ of the transitions between bands is already over 1 at 0.3 eV, the lowest energy that is looked at, so no onset is given. A clear window, in which it stays under 1 just above the plasmon, is looked for only where the plasmon lies under 5 eV.", "At 633 nm, by axis, ε is −14 + 18i along a, −6.5 + 8.8i along b and −6.5 + 9.0i along c. Depending on the polarisation, it reflects 71% along a, 60% along b and 60% along c, a contrast of 11 points.", "Between 0.5 and 5 eV, a small sphere of it in water absorbs with its most prominent peak at 3.10 eV, where its cross-section for each volume is 38 μm² per μm³ and ε is −2.6 + 5.7i for the polarisation that absorbs most. The sphere's plasmon needs ε₁ near −3.5 and a small ε₂.", "From 2.41 eV to 3.46 eV, ε₁ is negative for one polarisation and positive for another, and that is the widest of several such stretches. But to count as hyperbolic it has to be larger in size than ε₂ in both, and no such range is 0.05 eV wide. Within that stretch it comes nearest at 3.18 eV, where ε is −1.6 + 5.7i along a, 2.1 + 8.0i along b and 2.3 + 8.2i along c."]}, "run_times": {"this_property": ["r²SCAN single point with independent-particle optics (6 atoms, 560 k-points, 280-point k-mesh for the optics, 83 bands, k·p interpolation between the k-points): 84 s on 4 vCPUs (AMD EPYC)."]}}